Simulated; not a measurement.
{"formula": "Ca2Au3Ga4Sb", "space_group": "P-4m2", "property": "plasma frequency and Fermi velocity", "method": {"name": "r²SCAN", "program": "The DFT code and BoltzTraP2 26.3.1", "known_error": "In our tests on 28 metals, its plasma frequencies missed the measured ones by 13% in the median and were mostly too high, most of all in the magnets Fe and FeSn, at 1.7 and 2.6 times the measured."}, "notes": ["BoltzTraP2 interpolated the bands from 594 irreducible k-points. The sums over the Fermi surface are at 300 K, without spin–orbit coupling. The plasma frequency is Drude's, unscreened. All electrons are taken to have one mean free path λ, which isn't calculated. Correlations that make electrons heavier are left out."], "structure": {"cell": {"a": 4.34, "c": 11.248}, "sites": [["Ca", "2g", 0, 0.5, 0.2631], ["Au", "1a", 0, 0, 0], ["Au", "2g", 0, 0.5, 0.629], ["Ga", "1c", 0.5, 0.5, 0.5], ["Ga", "1d", 0, 0, 0.5], ["Ga", "2g", 0, 0.5, 0.8492], ["Sb", "1b", 0.5, 0.5, 0]], "relaxed_in": "r²SCAN", "starting_structure": "a calculated one from the Alexandria database"}, "values": {"plasma_frequency_eV": 4.72, "rms_fermi_velocity_1e5_m_per_s": 7.69, "resistivity_times_mean_free_path_1e-16_ohm_m2": 17.7, "lowest_plasma_frequency_eV": 3.46, "highest_plasma_frequency_eV": 5.23, "resistivity_times_mean_free_path_along_best_axis_1e-16_ohm_m2": 14.4, "resistivity_times_mean_free_path_along_worst_axis_1e-16_ohm_m2": 32.1}, "ground_state": {"method": "r²SCAN", "program": "dft", "energy_above_hull_meV_per_atom": 80, "magnetic_order": "none"}, "notes_on_the_results": {"notes": ["The plasma frequency is 5.23 eV in the ab plane and 3.46 along c, with a root mean square of 4.72. On their own k-mesh, these sums have 0.31 states per eV and atom at the Fermi level.", "The resistivity times λ is 14.4 × 10⁻¹⁶ Ω m² in the ab plane and 32.1 along c, with a harmonic mean of 17.7."]}, "run_times": {"this_property": ["r²SCAN single point with band energies (10 atoms, 200 k-points, bands at 50 k-points): 29 s on 4 vCPUs (AMD EPYC).", "r²SCAN single point with band energies, 6 runs (10 atoms, 200 k-points): from 16 s (bands at 105 k-points) to 44 s (bands at 320 k-points) on 16 vCPUs, summing to 3.4 min.", "BoltzTraP2, band interpolation and Boltzmann transport, 4 runs (10 atoms, 5 bands): from 6 s (50 irreducible k-points) to 7 s (594 irreducible k-points) on 4 vCPUs (AMD EPYC), summing to 25 s.", "Together these used 58 vCPU-minutes."]}}